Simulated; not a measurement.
{"molecule": "MnO2Cl", "what": "The cross section and rate for the ionisation of chlorodioxomanganese by electrons, with its polarisability, in the gas", "formula": "ClMnO2", "about": "Each species is calculated as one molecule in vacuum, in its lowest form found. Molecules are chosen to fill series, and some have never been made.", "series": ["The ions of MO2Cl, in the gas", "The ions of MnOₙCl, in the gas"], "method": {"structure": "The lowest form found of the neutral, a triplet, from starts that the learned potential OrbMol-v2 proposed. It was relaxed in ωB97X-D3(BJ), in PySCF.", "cross_section": "The binary-encounter-Bethe (BEB) model of Kim and Rudd (Phys. Rev. A 50, 3954), a formula with no fitted constant, on the binding and kinetic energies of Hartree–Fock orbitals from PySCF 2.15.1. Those are in def2-TZVP. The level with the largest share (62%) of the orbital that ωB97X-D3(BJ)'s ion lacks is moved to ωB97M-V's vertical ionisation energy, as is any that lies above that, and the others keep Hartree–Fock's energies, which are often too deep. The rates depend strongly on those levels, so they're rougher than the peak. It's the total over all the ions that a collision gives, but leaves out excitation followed by autoionisation. Orbitals of like energies are listed together. Atoms beyond Ne have that basis uncontracted, and SBKJC core potentials, after Huo and Kim (Chem. Phys. Lett. 319, 576). Ionisation from those cores is left out.", "on_G₀W₀'s_levels": "The same sum, on ωB97X-D3(BJ)'s orbitals in that basis, with their binding energies from PySCF's G₀W₀ (density-fitted, by analytic continuation), and with no level moved. Each estimates a band of the photoelectron spectrum, without spin–orbit coupling, though beyond about 20 eV a real band often breaks up into satellites. Levels that DFT puts deeper than 40 eV only keep DFT's energies, and are marked so. A level's make-up is Löwdin's, in the free atoms' orbitals. Each spin has levels of its own, which only roughly stand for the ion's multiplets.", "dipole_and_polarisability": "ωB97M-V without its VV10 term, in PySCF, with all electrons in x2c-TZVPPall and diffuse functions. The polarisability is the electronic part alone, from the dipole in small static fields."}, "checks_against_measurements": ["On 1 measured peak cross section of a transition metal's compound, BEB on Hartree–Fock's levels is off by 0.30 Å² (2.0%), but that is too few to judge. BEB on G₀W₀'s levels is off by 9.7%.", "The rates, and the cross sections away from the peak, aren't checked.", "On 23 measured first photoelectron bands of transition metals' compounds (mostly closed shells), G₀W₀ is off by a mean of 0.25 eV (2.6%) and at most 0.7 eV, which passes the limit of 5% that was set beforehand. Their deeper levels aren't checked.", "On 16 measured polarisabilities (of hydrides, halides, three metallocenes and OsO4), ωB97M-V is off by a mean of 0.31 Å³ (3.6%), which passes the limit of 6% that was set beforehand, as do its trends. It had no case like this one, so this counts as unchecked."], "doubts": ["Some of these results are doubtful; see the notes after them."], "vertical_ionisation_energy_eV": {"ωB97M-V": 11.41, "PBE0-D3(BJ)": 11.24, "r²SCAN-D4": 10.88, "B2GP-PLYP-D3(BJ)": 12.61, "CCSD(T)": 11.53}, "Hartree–Fock_orbitals_[binding_eV,kinetic_eV,electrons]": [[11.9, 57.1, 1], [13.0, 27.6, 2], [13.0, 32.6, 1], [13.2, 26.5, 1], [13.8, 54.7, 1], [14.5, 71.2, 1], [14.8, 32.6, 1], [14.8, 53.6, 1], [15.3, 61.2, 1], [16.4, 61.2, 1], [16.4, 73.9, 1, "moved to the ionisation energy"], [17.9, 129.3, 1], [18.0, 68.3, 1], [18.0, 82.5, 1], [18.5, 76.1, 1], [18.9, 91.1, 1], [19.0, 106.8, 1], [21.2, 170.0, 1], [21.7, 168.4, 1], [29.7, 16.8, 2], [35.1, 88.1, 1], [36.0, 86.1, 2], [36.9, 84.6, 1], [70.1, 94.1, 2], [74.6, 93.0, 2], [77.6, 96.1, 2], [109.9, 51.4, 1], [114.3, 51.9, 1], [562.2, 794.7, 4]], "BEB_cross_section_Å²": {"12 eV": 0.018, "15 eV": 0.529, "20 eV": 2.1, "30 eV": 4.63, "50 eV": 7.06, "70 eV": 7.85, "100 eV": 8.02, "200 eV": 6.91, "500 eV": 4.38, "1000 eV": 2.75}, "its_peak": {"eV": 92, "Å²": 8.04}, "BEB_rate_coefficient_for_Maxwellian_electrons_m³_per_s": {"kT = 2 eV": {"value": 7.3e-17, "with_the_methods'_highest_and_lowest_ionisation_energies": [6.2e-17, 7.8e-17]}, "kT = 3 eV": {"value": 8.5e-16, "with_the_methods'_highest_and_lowest_ionisation_energies": [7.7e-16, 8.8e-16]}, "kT = 5 eV": {"value": 7.2e-15, "with_the_methods'_highest_and_lowest_ionisation_energies": [6.8e-15, 7.3e-15]}, "kT = 10 eV": {"value": 4.5e-14, "with_the_methods'_highest_and_lowest_ionisation_energies": [4.4e-14, 4.6e-14]}}, "on_G₀W₀'s_levels": {"G₀W₀_levels_[binding_eV,kinetic_eV,electrons,make-up]": [[11.3, 76.8, 1, "48% Cl 3p, 35% O 2p"], [12.1, 34.4, 1, "78% Cl 3p, 22% O 2p"], [12.1, 39.3, 1, "67% Cl 3p, 33% O 2p"], [12.3, 91.5, 1, "58% O 2p, 26% Mn 3d"], [12.5, 27.3, 1, "89% Cl 3p"], [12.9, 55.9, 1, "72% O 2p, 26% Cl 3p"], [13.1, 42.8, 1, "49% O 2p, 47% Cl 3p"], [13.1, 61.7, 1, "83% O 2p"], [13.4, 40.1, 1, "62% Cl 3p, 30% O 2p"], [13.4, 44.8, 1, "53% Cl 3p, 42% O 2p"], [13.8, 69.7, 1, "82% O 2p"], [14.4, 61.5, 1, "51% O 2p, 29% Cl 3p"], [14.9, 86.7, 1, "61% O 2p, 38% Mn 3d"], [15.1, 146.9, 1, "82% Mn 3d"], [15.2, 129.8, 1, "66% Mn 3d"], [15.6, 103.7, 1, "53% Mn 3d, 46% O 2p"], [15.7, 92.0, 2, "57% O 2p, 34% Mn 3d"], [16.1, 108.0, 1, "45% Mn 3d, 44% O 2p"], [16.4, 106.4, 1, "46% O 2p, 45% Mn 3d"], [25.3, 17.0, 2, "92% Cl 3s"], [29.5, 90.7, 2, "90% O 2s"], [30.2, 85.3, 2, "81% O 2s"], [61.1, 93.4, 2, "99% Mn 3p", "DFT's"], [63.2, 91.9, 1, "96% Mn 3p", "DFT's"], [64.7, 94.1, 3, "98% Mn 3p", "DFT's"], [94.6, 50.8, 1, "97% Mn 3s", "DFT's"], [97.3, 51.2, 1, "97% Mn 3s", "DFT's"], [525.3, 793.9, 4, "100% O 1s", "DFT's"]], "BEB_cross_section_Å²": {"12 eV": 0.0178, "15 eV": 0.768, "20 eV": 2.73, "30 eV": 5.53, "50 eV": 8.22, "70 eV": 9.06, "100 eV": 9.24, "200 eV": 7.95, "500 eV": 5.03, "1000 eV": 3.15}, "its_peak": {"eV": 91, "Å²": 9.26}, "BEB_rate_coefficient_for_Maxwellian_electrons_m³_per_s": {"kT = 2 eV": 1e-16, "kT = 3 eV": 1.1e-15, "kT = 5 eV": 9.1e-15, "kT = 10 eV": 5.5e-14}, "agreement": "Its first level, at 11.33 eV, is 1% below ωB97M-V's vertical ionisation energy. Its peak is 15% above that on Hartree–Fock's levels, and its rate at kT = 3 eV is 33% above theirs."}, "in_ωB97M-V": {"dipole_moment_D": 0.06, "mean_polarisability_Å³": 7.78}, "atoms_in_ωB97X-D3(BJ)_Å": "Mn 0.000 0.000 0.000; O 0.397 -1.485 0.102; O -1.382 0.492 -0.468; Cl 1.441 1.451 0.533", "notes_on_the_results": {"doubts": ["The double hybrid lies 1.20 eV outside the other functionals' range for the vertical ionisation energy. Either side may be wrong, as where one determinant describes a species badly.", "The methods disagree on the spin of MnO2Cl: the singlet is lower in B2GP-PLYP-D3(BJ), by up to 0.93 eV. The relaxed MnO2Cl is taken as the triplet in every method.", "In the reference determinant of CCSD(T), MnO2Cl is a mixture of spins (⟨S²⟩ is 2.32, against 2.00 for a pure triplet), which makes CCSD(T) and B2GP-PLYP-D3(BJ) less sure.", "In ωB97M-V, MnO2Cl⁺ at the neutral's structure is a mixture of spins (⟨S²⟩ is 1.38, against 0.75 for a pure doublet), and no energy is corrected for that."]}, "run_times": ["ωB97X-D3(BJ) relaxations of a neutral species, with its vibrations, and its single points in four functionals and with spin–orbit coupling, and its ions at that structure, its Hartree–Fock orbitals and its dipole in small fields, in PySCF (4 atoms): 762 s on 4 vCPUs (AMD EPYC).", "ωB97X-D3(BJ) single points of a neutral and its cation, with the neutral's Hartree–Fock orbitals and G0W0 levels, in PySCF (4 atoms): 119 s on 4 vCPUs (AMD EPYC)."]}